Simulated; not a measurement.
{"film": "amorphous In–Ga–Zn oxide (In:Ga:Zn = 1:1:2)", "defect": "an oxygen vacancy", "method": "Plane-wave PAW DFT in VASP 6.6.1, with the potentials In_d, Ga_d_GW, Zn, O and H, at 450 eV, in a periodic amorphous cell of about 72 metal atoms, made self-consistent at the one k-point (¼, ¼, ¼). Each run begins with a rough one in PBEsol, which in a charged cell gives a BRMIX warning, as it starts from neutral atoms. Every run is a single point at a structure that r²SCAN relaxed in our DFT code, in a cell that a learned potential had quenched. A defect's structure is a minimum from a search about one site. It needn't be the lowest there, nor its charge the stable one. The cell has one defect for about 100 O, and a uniform background cancels any charge. Its O are matched to the perfect film's by the least movement, which also names any vacant site, and a distance from the defect is from the nearest of that site and its H. r²SCAN and LAK are meta-GGAs, and HSE06 is a screened hybrid. A quadrupole coupling, as NMR sees it, is C_Q = eQV_zz/h, where V_zz is the largest principal value in size of the electric field gradient at the nucleus, with the atoms at rest and no spin. η is that tensor's asymmetry, from 0 to 1, and near 1 the sign of C_Q means little. Q is 2.85783 for ²H, −25.58 for ¹⁷O, 772 for ¹¹⁵In, 107 for ⁷¹Ga and 122 for ⁶⁷Zn, in mb (Pyykkö, Mol. Phys. 116, 1328, 2018), the last good to 8%. The cores are frozen, so their polarisation is left out. The atoms described are any H, any hydroxyl's O, the nearest metal to any H on metal and, where electrons are trapped, the nearby metal or pair of metals whose spheres gain most s electrons in r²SCAN. Beside an H, those must also match the metals that hold the electrons in our DFT code. If that leaves no O or no metal, the most changed one is added, which is that within 4 Å whose 1s level the defect moves most, up or down. In, Ga and Zn count as bonded to O within 2.65, 2.35 and 2.5 Å, and to H within 2.45, 2.2 and 2.25, and H to O within 1.3.", "film's_making": "The film is modelled by 8 cubic, periodic and stoichiometric cells of 162 atoms, with no surface and no hydrogen of their own. A learned potential cooled each from a melt, at 30 K/ps from 1,900 to 700 K, at no pressure. Most compositions were cooled more slowly, but those like this one then tend to crystallise. r²SCAN relaxed the cells to zero pressure, though a cube keeps a shear stress of about 1 GPa, and aged them: it put a vacancy (neutral, and +2) or a proton at each O, or a hydride beside each metal atom, relaxed, undid that and relaxed again, and kept any form that was over 0.04 eV lower with no O–O or metal–metal bond. A wider search can still find lower ones. A sputtered or ALD film isn't made so, and its structure may differ.", "known_errors": "Against PySCF's r²SCAN with all electrons in 11 small molecules, the gradients at In, Ga and Zn were on average 10 to 12% too small with the usual potentials, and 2 to 4% with semicore ones, which free the next s and p shells. With either they were about 4% too small at O, and 3% too large at H. In four cells of amorphous InGaZnO₄, semicore potentials raised In's by 10%, Ga's by 9% and Zn's by 4%. No value here is corrected for that. In five defects' cells with the usual potentials, a cutoff of 600 eV or four k-points moved an element's in r²SCAN by under 1% on average. No larger cell was tried, and no second code has repeated a film.", "lab_check": "Against seven measured couplings of Zn, Ga and O in crystalline oxides and hydroxides, r²SCAN's median miss was 20%, which misses our bar of 15%, LAK's 20% and HSE06's 18%. r²SCAN's were 20 to 26% too small at three Ga, 43% at the one Zn, and up to 17% too large at three O. With semicore potentials, which we tried afterwards, its median miss was 18%. We found none at In or H, or in a film.", "series": "Quadrupole couplings: oxygen vacancies in amorphous In–Ga–Zn oxide (In:Ga:Zn = 1:1:2)", "cell": {"name": "cell 4, site 85", "atoms_with_no_defect": "In18 Ga18 Zn36 O90", "side_Å": 12.73, "film's_density_g/cm³": 5.67}, "charge": "+2", "metals_about_the_vacant_site_in_the_perfect_film": "GaZn2", "atoms_within_4_Å_of_the_defect_or_described_below,_by_their_numbers_in_this_cell,_xyz_in_Å": "the vacant site: 0.00 0.00 0.00; Zn 39: -0.38 -1.13 -2.07; Zn 67: 2.42 0.65 0.25; O 121: 1.46 -1.27 -2.18; O 86: 0.61 -2.33 1.67; O 154: -0.80 0.14 2.83; Ga 20: -0.93 -1.59 2.34; O 109: 2.02 2.14 1.37; O 136: -2.49 -1.55 1.39; O 146: -2.11 -1.68 -1.94; O 74: -0.30 0.42 -3.32; O 132: 2.51 1.79 -1.35; O 141: 3.36 -0.92 0.09; Zn 54: 0.52 3.42 0.85; Zn 70: -2.53 -2.57 -0.23; O 96: -1.22 3.47 0.05", "nuclei": [{"nucleus": "¹⁷O of atom 141", "is": "the most changed O within 4 Å", "neighbours_(and_how_many_O_each_metal_has)": "Zn at 1.83 Å (3 O), Ga at 1.85 Å (4 O), Zn at 1.95 Å (5 O)", "from_the_defect_Å": 3.48, "in_the_perfect_film": "Ga at 1.83 Å (4 O), Zn at 1.94 Å (4 O), Zn at 1.94 Å (5 O)", "moved_from_there_Å": 0.21, "in_the_perfect_film_in_r²SCAN": {"C_Q_MHz": 4.91, "η": 0.58}, "C_Q_MHz": {"r²SCAN": 4.36, "LAK": 4.06, "HSE06": 4.48}, "η": {"r²SCAN": 0.61, "LAK": 0.61, "HSE06": 0.63}}, {"nucleus": "⁶⁷Zn of atom 39", "is": "the most changed metal within 4 Å", "neighbours": "O at 1.83, 1.85 and 1.99 Å; nearest metal Ga at 2.75 Å", "from_the_defect_Å": 2.39, "in_the_perfect_film": "O at 1.92, 1.94, 1.97 and 2.02 Å; nearest metal Ga at 2.86 Å", "moved_from_there_Å": 0.5, "in_the_perfect_film_in_r²SCAN": {"C_Q_MHz": 22.5, "η": 0.33}, "C_Q_MHz": {"r²SCAN": 48.3, "LAK": 48.7, "HSE06": 49.8}, "η": {"r²SCAN": 0.83, "LAK": 0.8, "HSE06": 0.9}}], "other_atoms_within_4_Å": {"columns": "the atom (and its neighbours), its distance from the defect in Å, C_Q in MHz in the perfect film in r²SCAN, the same here in r²SCAN, LAK and HSE06, and η here in r²SCAN", "rows": ["Zn 67 (3 O, was 4 O) 2.52 18.5 47.8 48.5 48.8 0.63", "O 121 (InGaZn2) 2.92 1.90 -2.94 -2.84 -2.90 0.61", "O 86 (InGa2) 2.93 6.09 4.67 4.37 4.79 0.88", "O 154 (Ga2Zn) 2.95 5.90 4.01 3.70 4.18 0.47", "Ga 20 (4 O) 2.98 -14.5 21.0 21.1 21.9 0.58", "O 109 (InZn3) 3.24 -1.46 1.54 1.45 1.46 0.49", "O 136 (InGaZn2) 3.25 -2.92 -3.09 -2.91 -3.26 0.42", "O 146 (GaZn2) 3.32 4.86 5.72 5.31 5.90 0.39", "O 74 (InGaZn2) 3.36 3.59 -3.25 -3.06 -3.44 0.77", "O 132 (In2Zn2) 3.36 -1.85 2.20 2.17 2.20 0.35", "Zn 54 (4 O) 3.56 -24.6 24.8 25.2 25.4 0.85", "Zn 70 (4 O) 3.62 -14.9 13.9 14.2 14.2 0.89", "O 96 (InZn2) 3.68 2.82 2.71 2.41 2.87 0.61"]}, "run_times": ["r²SCAN ground state, with core levels and field gradients, in VASP, 2 runs (161 to 162 atoms): 636 to 676 s each on 16 vCPUs (AMD EPYC, Intel Xeon).", "LAK ground state, with core levels and field gradients, in VASP (161 atoms): 802 s on 16 vCPUs (AMD EPYC).", "HSE06 ground state, with core levels and field gradients, in VASP (161 atoms): 2,800 s on 16 vCPUs (Intel Xeon)."]}